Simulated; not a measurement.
{"formula": "CdTe", "space_group": "P6_3mc", "property": "Bader charges", "method": {"name": "r²SCAN+rVV10, with Bader's analysis of the density", "program": "our DFT code", "known_error": "In our tests on over 100 crystals, our DFT code's and VASP's mean charges of an element differed by 0.01 e in the median, and by about 0.3 e at most, in perchlorates, where our DFT code's match a calculation with all the electrons."}, "notes": ["A Bader charge is not an oxidation state: in a salt it's usually smaller, and in an alloy it also counts how the atoms share the space.", "Our own script averages the atoms' charges, and gives any maximum of the density on a bond between two like atoms of a non-metal or metalloid to those atoms.", "The values leave out spin–orbit coupling.", "The remaining notes are on the crystal's structure and ground state.", "The gap in r²SCAN+rVV10 is typically 20 to 30% too narrow, by our tests.", "With spin–orbit coupling a gap in r²SCAN+rVV10 is usually too narrow, so it needn't be nearer the real one than the gap without."], "values": {"mean_charges_e": {"Cd": 0.61, "Te": -0.61}, "mean_basin_volumes_Å3": {"Cd": 24.5, "Te": 44.7}}, "structure": {"cell": {"a": 4.605, "c": 7.55}, "sites": [["Cd", "2b", "1/3", "2/3", 0], ["Te", "2b", "1/3", "2/3", 0.3742]], "relaxed_in": "r²SCAN+rVV10", "starting_structure": "a calculated one from the Materials Project"}, "ground_state": {"method": "r²SCAN+rVV10", "program": "our DFT code", "energy_above_hull_meV_per_atom": 0, "magnetic_order": "none"}, "run_times": {"this_property": ["Our DFT code, r²SCAN+rVV10 single point with Bader charges (4 atoms, 320 k-points): 11 s on 4 vCPUs (Intel Xeon)."]}}